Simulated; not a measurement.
{"formula": "YVO4", "space_group": "I4_1/a", "property": "a calculation that gave no result", "of": {"calculation": "a search for hops in a learned potential", "settings": {"ion": "O", "by": "interstitial"}}, "method": {"name": "a search for hops in a learned potential, for the crystal as relaxed in r²SCAN", "program": "UPET 0.3.1, and the DFT code"}, "notes": ["The remaining notes are on the crystal's structure and ground state.", "A real form can lie above another if it is made at high pressure or temperature. DFT can also misrank two forms, as r²SCAN puts rutile above anatase, and hcp Co above bcc.", "In our tests on thirteen oxides of pentavalent V, the gap in r²SCAN was from 13% narrower than the measured one to 30% wider, and more often wider."], "structure": {"origin_choice": 2, "cell": {"a": 5.028, "c": 11.203}, "sites": [["Y", "4a", 0, 0.25, 0.125], ["V", "4b", 0, 0.25, 0.625], ["O", "16f", 0.1446, 0.0034, 0.2946]], "relaxed_in": "r²SCAN", "starting_structure": "a calculated one from the Materials Project"}, "ground_state": {"method": "r²SCAN", "program": "dft", "energy_above_hull_meV_per_atom": 24, "magnetic_order": "none"}, "notes_on_the_results": {"notes": ["No barrier is given for interstitial O, since the search in the learned potential failed to reach the saddle of a hop that may decide the barrier, and a second search, in PET-OMat, gave no sound path either. So DFT had no sound path to calculate. The search ran in the learned potential PET-MAD, in a supercell of 96 atoms that repeats every 10.1 Å, with the crystal's lattice held. The interstitial and its saddles were then relaxed again in a cell of 192 atoms (13.3 Å), whose energies are given. The potential has no notion of charge. The interstitial can rest in several forms. Form A is at (0.37, 0.38, 0.01), with 1 V at 1.87 Å and 1 O at 1.45 Å. Form B, which is 0.12 eV higher, is at (0.57, 0.17, 0.18), with 1 O at 1.43 Å. Form C, which is 0.54 eV higher, is at (0.49, 0.02, 0.15), with 1 V at 1.83 Å and 1 O at 1.42 Å. Energies are counted from the interstitial's lowest form. The interstitial's lowest hops are one from form A to form B, in which 2 atoms move together, by 0.97 and 0.88 Å, with its saddle at 0.17 eV; one from form A to form C, in which 2 atoms move, but not in step, by 2.26 and 1.02 Å, at 0.83 eV; one from form A to form B, in which 2 atoms move, but not in step, by 2.26 and 1.96 Å, at 0.83 eV; one from form B to form C, in which 2 atoms move together, by 2.76 and 1.02 Å, at 1.15 eV; one from form A to form A, in which 2 atoms move together, by 2.85 and 0.88 Å, at 1.15 eV. Of 40 candidate hops, 12 were followed to a saddle. The search dropped 5 of the 40 beforehand, for lying over about 5 eV halfway or for sliding to another resting place. As the potential relaxes them, without DFT, the hops that it followed to a saddle cross the crystal along ⟨210⟩ at 0.83 eV, which is at best an upper limit. That figure doesn't count as a value. Halfway along, and roughly relaxed by the potential in the smaller cell, one hop whose saddle wasn't reached lies at 0.60 eV. The search broke down there, so that is no result. Its band had its highest image at 1.16 eV when given up, which is no result either. The search was then repeated with PET-OMat as the potential. As the potential relaxes them, without DFT, the hops that it followed to a saddle cross the crystal along c at 0.89 eV, which is at best an upper limit. That figure doesn't count as a value. Halfway along, and roughly relaxed by the potential in the smaller cell, 3 hops whose saddles weren't reached lie at 0.16 eV, 0.18 eV (though its saddle is probably over 0.49) and 0.22 eV (though its saddle is probably over 0.49). The search broke down there, so that is no result. Every barrier, place, length and energy here, but the perfect crystal's, comes from structures that the learned potential relaxed and DFT didn't. Fixed settings of the search for hops, unless a run says otherwise: BFGS relaxes the defect's forms to 0.015 eV/Å or for 150 steps, whichever comes first. Each hop is first relaxed halfway along, in up to 5 of the roomiest ways past the atoms in between. Only hops that may bear on a barrier, and a few more, get a band, by one of those ways. Another way gets one only if its middle lies below that band's top, so a lower way can be missed. A band starts with 5 to 9 images between its ends, and has springs of 1 eV/Å² and the improved tangent. FIRE moves it to 0.3 eV/Å or for 25 steps, and then, with its top image climbing and looser limits for the others, to 0.04 eV/Å or for 80 steps. A band that passes a resting place is split there. A top image that hasn't settled is then moved on its own, by BFGS. A hop is given up if its ends relax to other places, if over 0.12 eV/Å is left on its top image, or if an atom jumps over 2.2 Å between images. In a larger cell BFGS relaxes each form and saddle to 0.01 eV/Å or for 110 steps, with a saddle kept from moving along its unstable mode, or along its band if none is found. It counts as lost there if its fastest atom's distance to one of its 4 nearest neighbours changes by over 0.3 Å. Any band still running 120 minutes into the search is stopped, and so is any relaxation at 180 minutes. Fixed settings of the denser bands in PET-MAD: up to 12 hops that still have no saddle, and may decide the easiest path or the barrier that was asked for, get such bands from two starts, and keep the lower. Those have 7 to 35 images between their ends, whatever number the run has set, and springs of 5 eV/Å². FIRE moves them whole for up to 250 steps, and only then do their top images climb, by BFGS. They are given up 220 minutes into the search, and in this potential the search's other two limits on time are 180 minutes longer than usual. Within one search, any second potential only recalculates the energies, with no atom moved, and its figures aren't given here.", "The remaining notes are on the crystal's structure and ground state.", "The crystal lies 24 meV per atom above another structure of this formula, a measured one (COD 9009764) in space group I4_1/amd."]}, "run_times": {"this_calculation": ["The learned potential PET-MAD, relaxations and nudged elastic bands for an interstitial's hops, then single points of the smaller cell in PET-OMat (97 atoms, at least 12 paths, minima and saddles relaxed again with 193 atoms): 4.2 h on 16 vCPUs (Intel Xeon).", "The learned potential PET-OMat, relaxations and nudged elastic bands for an interstitial's hops, then single points of the smaller cell in PET-MAD (97 atoms, at least 11 paths, minima and saddles relaxed again with 193 atoms): 3.4 h on 16 vCPUs (AMD EPYC).", "Together these used 121 vCPU-hours."]}}